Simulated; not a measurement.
{"formula": "PbBiIO6", "space_group": "P312", "property": "refractive index and optical absorption", "method": {"name": "r²SCAN by independent particles, moved to HSE06's gap, without excitons, local fields, phonons or spin–orbit coupling", "program": "dft", "known_error": "In our tests on 54 crystals with direct gaps over 1.2 eV, it missed the refractive index measured below the gap by 3% on average, while Abbe numbers were about a quarter too high, and absorption near the edge was often only half the measured."}, "notes": ["If p, d or f levels of Pb, Bi and I form a band edge, spin–orbit coupling mixes them, which can brighten a weak or forbidden transition, though not one that parity forbids, and can shrink the spread between polarisations.", "The onsets share the error of HSE06's gap. In our tests on ten halides of Tl or Pb, HSE06 without spin–orbit coupling missed the measured gap by 0.3 eV on average, either way.", "In our tests on five halides of Tl or Pb, HSE06's gap with the coupling was 0.4 to 1.0 eV narrower than the measured one.", "Coordinates of k are in the reciprocal axes of the conventional cell.", "The remaining notes are on the crystal's structure and ground state.", "With spin–orbit coupling a gap in r²SCAN is usually too narrow, so it needn't be nearer the real one than the gap without."], "caution": "Some of these results are doubtful; see the notes after them.", "values": {"refractive_index_at_long_wavelengths": 2.16, "electronic_permittivity": 4.65, "refractive_index_at_589_nm": 2.25, "refractive_index_at_589_nm_by_polarisation": {"across c": 2.3, "along c": 2.14}, "birefringence_at_long_wavelengths": 0.139, "birefringence_at_589_nm": 0.162, "abbe_number": 15, "onset_of_direct_absorption_at_1_per_μm_eV": 3.24, "onset_above_band_gap_eV": 0.22, "onset_of_direct_absorption_at_10_per_μm_eV": 3.64, "direct_absorption_at_589_nm_per_μm": 0, "efficiency_of_an_ideal_solar_cell_0.5_μm_thick_by_direct_absorption_percent": 2.3}, "structure": {"cell": {"a": 5.749, "c": 5.072}, "sites": [["Pb", "1a", 0, 0, 0], ["Bi", "1d", "1/3", "2/3", 0.5], ["I", "1f", "2/3", "1/3", 0.5], ["O", "6l", 0.399, 0.0588, 0.7125]], "relaxed_in": "r²SCAN", "starting_structure": "a calculated one from the Alexandria database"}, "ground_state": {"method": "r²SCAN", "program": "dft", "energy_above_hull_meV_per_atom": 74, "magnetic_order": "none"}, "notes_on_the_results": {"notes": ["Every transition is moved up by 0.79 eV, which makes the least direct gap 3.22 eV, as in HSE06. The band gap in HSE06 is 3.02 eV, and without phonons nothing is absorbed between the two.", "The transition across r²SCAN's least direct gap, at a point near k = (0.65, −0.33, 0.13), is weak: its Kane energy 2|p|²/m is 0.61 eV, as a mean over polarisations (0.92 across c and 0.00 along c). The first transition at that point whose mean Kane energy is 1 eV or more lies 0.20 eV higher.", "Some polarisation reaches 1 per μm at 3.23 eV, and at 3.65 eV all of them do, a spread of 0.42 eV. By axis, it is first reached at 3.23 eV across c and 3.65 eV along c.", "Up to 10 eV, the mean ε₂, smoothed by 0.1 eV, has 5 peaks, of which the lowest in energy and the most prominent are 3.8 at 5.2 eV, 4.5 at 6.4 eV, 5.8 at 7.7 eV and 4.1 at 9.2 eV.", "Sunlight (AM1.5G) offers 1.8 mA/cm² above the band gap of 3.02 eV, of which a film 500 nm thick on a mirror, with no reflection at its front, absorbs 0.9 by direct transitions. With only the radiative loss of a perfect absorber with that gap, a film's efficiency would be 2.3%.", "Spin–orbit coupling, which is left out, narrows the least direct gap by 0.39 eV, and may move the onsets by as much. A solar cell's efficiency could be far from this one.", "The remaining notes are on the crystal's structure and ground state.", "Without spin–orbit coupling, a wide gap in r²SCAN of an oxide of Bi is typically within about 10% of the measured edge of absorption."]}, "run_times": {"this_property": ["HSE06 single point with band energies (9 atoms, 80 k-points, bands at 4 k-points): 44 s on 16 vCPUs (Intel Xeon).", "r²SCAN single point with independent-particle optics (9 atoms, 150 k-points, 72 bands, k·p interpolation between the k-points): 48 s on 4 vCPUs (Intel Xeon).", "r²SCAN single point with independent-particle optics (9 atoms, 150 k-points, 1 k-point for the optics, 14 empty bands): 18 s on 4 vCPUs (Intel Xeon).", "Together these used 16 vCPU-minutes."]}}